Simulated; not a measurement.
{"formula": "MnCr2NbO8", "space_group": "Cmmm", "property": "band gap and magnetic moments under pressure", "method": {"name": "r²SCAN+U (U = 1.7 eV on Mn and 1 eV on Cr), from cells of slightly less and more volume with the shape and atoms relaxed, at 0 K", "program": "dft", "known_error": "In our tests of r²SCAN on nine mostly stiff crystals without moments, the gap's dE/d ln V was on average 1.0 eV from the measured one and its dE/dP 7 meV per GPa, though a soft crystal's error per GPa can be many times that, and those tests say nothing of a magnet's slopes."}, "notes": ["The remaining notes are on the crystal's structure and ground state.", "In our tests on oxides, the gap in r²SCAN with a U missed measured ones by 0.5 eV on average, and was about as often too wide as too narrow.", "r²SCAN+U can choose the wrong magnetic order, or give one to a crystal that really has none."], "caution": "Some of these results are doubtful; see the notes after them.", "structure": {"cell": {"a": 6.383, "b": 6.437, "c": 5.92}, "sites": [["Mn", "2a", 0, 0, 0], ["Cr", "4l", 0, 0.5, 0.2429], ["Nb", "2d", 0, 0, 0.5], ["O", "4g", 0.3017, 0, 0], ["O", "4h", 0.309, 0, 0.5], ["O", "8n", 0, 0.1954, 0.2427]], "relaxed_in": "r²SCAN+U (U = 1.7 eV on Mn and 1 eV on Cr)", "starting_structure": "a calculated one from the Alexandria database"}, "values": {"gap_slope_with_pressure_meV_per_GPa": -2.8, "gap_slope_with_log_volume_eV": 0.61, "least_direct_gap_slope_with_log_volume_eV": 0.21, "log_moment_slope_with_log_volume": 0.64, "hydrostatic_bulk_modulus_GPa": 220}, "ground_state": {"method": "r²SCAN+U", "program": "dft", "energy_above_hull_meV_per_atom": 37, "band_gap_eV": 0.2, "magnetic_order": "antiferromagnetic"}, "notes_on_the_results": {"notes": ["With 1% less and more volume (steps of 0.01 in ln V), and the shape and atoms relaxed, in the same magnetic order, the pressure changes by +2.26 and −2.14 GPa, which is a bulk modulus of 220 GPa. Each 1% of volume changes a by 0.38%, b by 0.42% and c by 0.21%.", "The r²SCAN+U gap changes by −6 meV when squeezed and by +6 meV when stretched, so dE/d ln V is 0.61 eV and dE/dP is −2.8 meV per GPa.", "The least direct gap changes by −2 meV when squeezed and by +2 meV when stretched, so its dE/d ln V is 0.21 eV and its dE/dP is −0.9 meV per GPa.", "The integral of the spin density's size, which is 0.74 μB per atom, changes by −0.63% when squeezed and by +0.64% when stretched, so d ln m/d ln V is 0.64.", "A slope of under 1 eV in the volume is within the method's error, so even its sign is unsure.", "The remaining notes are on the crystal's structure and ground state.", "In its magnetic order, a distortion strains the crystal by up to 0.2% and shifts atoms by up to 0.04 Å, which is averaged out in the structure that is given."]}, "run_times": {"this_property": ["r²SCAN+U relaxation in a fixed cell, 7 runs (24 atoms, 144 k-points, spin-polarised): from 31 s (4 steps) to 2.0 min (6 steps) on 16 vCPUs, summing to 8.7 min.", "r²SCAN+U single point with band energies, 3 runs (24 atoms, 144 k-points, bands at 159 k-points, spin-polarised): 76 s to 2.2 min each on 16 vCPUs (Intel Xeon), summing to 5.5 min.", "Together these used 3.8 vCPU-hours."]}}